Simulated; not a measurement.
{"formula": "NiV2O6", "space_group": "Pbcn", "property": "phonon spectrum", "method": {"name": "harmonic phonons by finite displacements in r²SCAN+U", "program": "The DFT code for the forces and phonopy 4.13 for the interpolation, with our own scripts for the force constants and sums", "known_error": "In our tests of r²SCAN on magnetic insulators, mostly with a U, the highest optical frequency at Γ, without any longitudinal shift, was typically 1% from the measured one and at worst 35% (17 crystals), and the entropy, which lacks the spins' part, up to 22% too low (4)."}, "notes": ["The force constants are from frozen waves at 12 distinct wavevectors, on a superlattice that is at least 11 Å across.", "The LO–TO splitting is from Born charges and ε∞ found by perturbation theory with PBEsol+U, on the crystal as relaxed in PBEsol+U, with a U of 6.2 eV on Ni and 2.4 eV on V, so the longitudinal modes and the highest frequency are less sure than the rest.", "The optical frequencies at Γ are without the shift of the longitudinal modes.", "The sums over the modes are given whether or not the crystal survives to each temperature, and leave out anharmonicity, thermal expansion and the spins' part.", "An instability between the calculated wavevectors could be missed, as could a weak one to a uniform strain.", "The Debye temperature is that of a Debye spectrum with the same mean frequency, and can lie far from the usual one, which rests on the sound waves.", "The dispersion's lines are in the reciprocal axes of the conventional cell, and run from Γ up to the wave that doubles the primitive cell. A point with * is interpolated, which is least sure for the lowest branches, and can make a real mode imaginary. At ζ = 0 the longitudinal modes have their shift for that direction. Only the lowest and the highest modes are listed, and … stands for the rest.", "Wavevectors q are in the reciprocal axes of the conventional cell.", "The remaining notes are on the crystal's structure and ground state.", "In our tests on oxides of divalent Mn or Ni, the gap in r²SCAN with a U was mostly too narrow, by up to 1.8 eV.", "r²SCAN+U can choose the wrong magnetic order, or give one to a crystal that really has none."], "caution": "The crystal's structure or ground state is in some doubt; see the notes after the results.", "values": {"has_imaginary_modes": false, "highest_frequency_cm-1": 908, "optical_frequencies_at_gamma_cm-1": [70, 87, 107, 121, 138, 151, 156, 159, 171, 176, 178, 180, 194, 197, 217, 218, 218, 223, 225, 228, 229, 238, 239, 245, 251, 254, 262, 262, 269, 273, 280, 285, 286, 291, 293, 296, 306, 307, 309, 311, 316, 321, 325, 329, 333, 339, 343, 345, 349, 350, 356, 369, 370, 370, 378, 388, 388, 397, 399, 404, 408, 410, 422, 427, 432, 433, 440, 460, 462, 468, 468, 472, 478, 479, 489, 490, 491, 494, 495, 507, 531, 587, 590, 599, 600, 632, 645, 657, 695, 704, 718, 723, 730, 731, 766, 768, 821, 825, 833, 833, 855, 859, 881, 899, 902], "highest_longitudinal_frequency_at_gamma_cm-1": 904, "frequencies_at_zone_boundary_cm-1": {"q = (1/2, 0, 0)": [39, 39, 60, 60, 91, 91, 110, 110, 153, 153, 163, 163, 186, 186, 193, 193, 207, 207, 219, 219, 226, 226, 228, 228, 240, 240, 255, 255, 263, 263, 268, 268, 274, 274, 284, 284, 291, 291, 300, 300, 308, 308, 314, 314, 329, 329, 334, 334, 340, 340, 345, 345, 350, 350, 372, 372, 381, 381, 383, 383, 399, 399, 404, 404, 421, 421, 424, 424, 439, 439, 463, 463, 469, 469, 477, 477, 483, 483, 493, 493, 493, 493, 520, 520, 589, 589, 599, 599, 639, 639, 684, 684, 716, 716, 731, 731, 767, 767, 823, 823, 833, 833, 856, 856, 884, 884, 901, 901], "q = (0, 1/2, 0)": [95, 95, 124, 124, 130, 130, 142, 142, 154, 154, 164, 164, 187, 187, 196, 196, 198, 198, 215, 215, 224, 224, 253, 253, 260, 260, 261, 261, 267, 267, 274, 274, 278, 278, 279, 279, 290, 290, 294, 294, 315, 315, 319, 319, 328, 328, 332, 332, 343, 343, 350, 350, 362, 362, 363, 363, 366, 366, 386, 386, 395, 395, 406, 406, 436, 436, 440, 440, 447, 447, 451, 451, 451, 451, 459, 459, 471, 471, 480, 480, 526, 526, 547, 547, 590, 590, 600, 600, 673, 673, 684, 684, 685, 685, 726, 726, 753, 753, 776, 776, 815, 815, 871, 871, 876, 876, 892, 892], "q = (1/2, 1/2, 0)": [96, 96, 118, 118, 138, 138, 145, 145, 146, 146, 172, 172, 183, 183, 194, 194, 200, 200, 207, 207, 231, 231, 249, 249, 260, 260, 265, 265, 266, 266, 273, 273, 276, 276, 281, 281, 291, 291, 293, 293, 317, 317, 322, 322, 328, 328, 331, 331, 343, 343, 350, 350, 353, 353, 366, 366, 368, 368, 388, 388, 397, 397, 405, 405, 437, 437, 441, 441, 445, 445, 451, 451, 451, 451, 461, 461, 471, 471, 480, 480, 528, 528, 544, 544, 594, 594, 597, 597, 676, 676, 681, 681, 686, 686, 725, 725, 754, 754, 777, 777, 815, 815, 871, 871, 876, 876, 892, 892], "q = (1/2, 0, 1/2)": [122, 122, 122, 122, 149, 149, 149, 149, 157, 157, 157, 157, 185, 185, 185, 185, 209, 209, 209, 209, 238, 238, 238, 238, 251, 251, 251, 251, 258, 258, 258, 258, 274, 274, 274, 274, 295, 295, 295, 295, 300, 300, 300, 300, 314, 314, 314, 314, 336, 336, 336, 336, 372, 372, 372, 372, 387, 387, 387, 387, 407, 407, 407, 407, 414, 414, 414, 414, 442, 442, 442, 442, 464, 464, 464, 464, 493, 493, 493, 493, 509, 509, 509, 509, 592, 592, 592, 592, 653, 653, 653, 653, 731, 731, 731, 731, 796, 796, 796, 796, 848, 848, 848, 848, 878, 878, 878, 878], "q = (0, 0, 1/2)": [122, 122, 134, 134, 136, 136, 138, 138, 165, 165, 169, 169, 177, 177, 194, 194, 195, 195, 218, 218, 230, 230, 242, 242, 249, 249, 257, 257, 258, 258, 261, 261, 264, 264, 275, 275, 288, 288, 292, 292, 302, 302, 309, 309, 314, 314, 322, 322, 326, 326, 340, 340, 370, 370, 372, 372, 382, 382, 394, 394, 400, 400, 410, 410, 416, 416, 416, 416, 440, 440, 445, 445, 460, 460, 465, 465, 492, 492, 494, 494, 509, 509, 510, 510, 588, 588, 596, 596, 647, 647, 658, 658, 724, 724, 743, 743, 778, 778, 811, 811, 844, 844, 857, 857, 864, 864, 885, 885], "q = (1/2, 1/2, 1/2)": [135, 135, 135, 135, 153, 153, 153, 153, 171, 171, 171, 171, 186, 186, 186, 186, 195, 195, 195, 195, 221, 221, 221, 221, 248, 248, 248, 248, 273, 273, 273, 273, 279, 279, 279, 279, 301, 301, 301, 301, 311, 311, 311, 311, 322, 322, 322, 322, 335, 335, 335, 335, 375, 375, 375, 375, 396, 396, 396, 396, 409, 409, 409, 409, 419, 419, 419, 419, 439, 439, 439, 439, 453, 453, 453, 453, 492, 492, 492, 492, 499, 499, 499, 499, 609, 609, 609, 609, 619, 619, 619, 619, 749, 749, 749, 749, 770, 770, 770, 770, 844, 844, 844, 844, 878, 878, 878, 878], "q = (0, 1/2, 1/2)": [136, 136, 136, 136, 152, 152, 152, 152, 172, 172, 172, 172, 183, 183, 183, 183, 196, 196, 196, 196, 221, 221, 221, 221, 251, 251, 251, 251, 268, 268, 268, 268, 281, 281, 281, 281, 298, 298, 298, 298, 313, 313, 313, 313, 325, 325, 325, 325, 334, 334, 334, 334, 376, 376, 376, 376, 394, 394, 394, 394, 408, 408, 408, 408, 419, 419, 419, 419, 446, 446, 446, 446, 448, 448, 448, 448, 493, 493, 493, 493, 498, 498, 498, 498, 609, 609, 609, 609, 619, 619, 619, 619, 750, 750, 750, 750, 770, 770, 770, 770, 844, 844, 844, 844, 878, 878, 878, 878]}, "dispersion_cm-1": {"(ζ, 0, 0)": {"ζ = 0": [0, 0, 0, 70, 87, 107, 122, 138, 151, 156, 159, 171, 176, 178, 180, 194, 197, "…", 859, 881, 882, 899, 902], "ζ = 1/4*": [19, 30, 47, 58, 88, 96, 126, 132, 138, 160, 161, 162, 180, 180, 191, "…", 858, 883, 883, 900, 902], "ζ = 1/2": [39, 39, 60, 60, 91, 91, 110, 110, 153, 153, 163, 163, 186, 186, 193, 193, 207, 207, 219, 219, 226, 226, 228, 228, 240, 240, 255, 255, 263, 263, "…", 823, 823, 833, 833, 856, 856, 884, 884, 901, 901]}, "(0, ζ, 0)": {"ζ = 0": [0, 0, 0, 70, 87, 107, 121, 151, 155, 156, 159, 171, 176, 178, 180, 194, 197, "…", 859, 881, 882, 899, 902], "ζ = 1/4*": [46, 64, 97, 102, 107, 121, 127, 151, 155, 158, 163, 164, 175, 178, 193, "…", 870, 875, 878, 895, 897], "ζ = 1/2": [95, 95, 124, 124, 130, 130, 142, 142, 154, 154, 164, 164, 187, 187, 196, 196, 198, 198, 215, 215, 224, 224, 253, 253, 260, 260, 261, 261, 267, 267, "…", 776, 776, 815, 815, 871, 871, 876, 876, 892, 892]}, "(0, 0, ζ)": {"ζ = 0": [0, 0, 0, 70, 87, 107, 121, 138, 151, 156, 159, 171, 176, 178, 182, 196, 197, "…", 855, 859, 899, 902, 904], "ζ = 1/4": [76, 80, 98, 112, 117, 118, 132, 152, 161, 166, 167, 168, 172, 191, 196, "…", 853, 856, 881, 887, 906], "ζ = 1/2": [122, 122, 134, 134, 136, 136, 138, 138, 165, 165, 169, 169, 177, 177, 194, 194, 195, 195, 218, 218, 230, 230, 242, 242, 249, 249, 257, 257, 258, 258, "…", 811, 811, 844, 844, 857, 857, 864, 864, 885, 885]}}, "density_of_states": {"bin_width_cm-1": 50, "percent_of_modes": [0, 1, 5, 9, 8, 13, 11, 9, 9, 9, 3, 2, 3, 2, 3, 3, 3, 5, 0]}, "mean_frequency_cm-1": 410, "mean_frequency_by_element_cm-1": {"Ni": 216, "V": 351, "O": 462}, "debye_temperature_of_the_mean_frequency_K": 787, "widest_gap_cm-1": 0, "zero_point_energy_meV_per_atom": 76.3, "vibrational_free_energy_meV_per_atom": {"50 K": 76, "100 K": 75, "200 K": 69, "298 K": 56, "600 K": -17, "1000 K": -168}, "vibrational_entropy_J_per_K_mol_atoms": {"50 K": 0.5, "100 K": 2.7, "200 K": 9.3, "298 K": 15.7, "600 K": 30.1, "1000 K": 42.1}, "isochoric_heat_capacity_J_per_K_mol_atoms": {"50 K": 1.4, "100 K": 5.8, "200 K": 13.6, "298 K": 18.0, "600 K": 22.7, "1000 K": 24.1}, "isochoric_specific_heat_at_298_K_J_per_g_K": 0.63, "mean_on_site_force_constant_N_per_m": {"Ni": 186, "V": 508, "O": 240}, "rms_displacement_along_one_axis_at_298_K_Å": {"Ni": 0.068, "V": 0.062, "O": 0.074}, "rms_displacement_along_one_axis_at_0_K_Å": {"Ni": 0.039, "V": 0.037, "O": 0.053}, "rms_displacement_by_axis_at_298_K_Å": {"Ni": {"a": 0.07, "b": 0.071, "c": 0.063}, "V": {"a": 0.063, "b": 0.061, "c": 0.061}, "O": {"a": 0.074, "b": 0.076, "c": 0.071}}}, "structure": {"cell": {"a": 13.381, "b": 5.531, "c": 4.788}, "sites": [["Ni", "4c", 0, 0.1622, 0.25], ["V", "8d", 0.1618, 0.319, 0.7441], ["O", "8d", 0.0829, 0.1254, 0.9004], ["O", "8d", 0.0966, 0.3944, 0.4389], ["O", "8d", 0.2463, 0.367, 0.0913]], "relaxed_in": "r²SCAN+U (U = 2.4 eV on Ni and 1 eV on V)", "starting_structure": "a calculated one from the Materials Cloud three-dimensional crystals database, as copied in the data set Massive Atomic Diversity"}, "ground_state": {"method": "r²SCAN+U", "program": "dft", "energy_above_hull_meV_per_atom": 7, "magnetic_order": "ferromagnetic", "kind_of_order_is_decided_in_this_method": false}, "notes_on_the_results": {"notes": ["The zone's boundary is listed only where a wave doubles the cell. The softest mode there has 40% of its kinetic energy on V, 36% on O and 24% on Ni, and moves the atoms mostly along b.", "The spectrum has no gap wider than 6 cm⁻¹.", "The forces are those of its calculated ferromagnetic order at 0 K.", "The remaining notes are on the crystal's structure and ground state.", "Another structure of this formula, a measured one (COD 2002496) in space group P-1, lies 7 meV per atom below the crystal.", "The magnetic order is undecided, since the lowest states are too close to rank with confidence."]}, "run_times": {"this_property": ["r²SCAN+U single point, 127 runs (spin-polarised): from 48 s (36 atoms, 96 k-points) to 6.0 min (72 atoms, 48 k-points) on 16 vCPUs (AMD EPYC), summing to 7.6 h.", "r²SCAN+U single point, 56 runs (144 atoms, 24 k-points, spin-polarised): 7.4 to 11 min each on 16 vCPUs (AMD EPYC), summing to 8.1 h.", "PBEsol+U single point (36 atoms, 24 k-points, spin-polarised): 56 s on 4 vCPUs (AMD EPYC).", "PBEsol+U single point (36 atoms, 120 k-points, spin-polarised): 27 s on 16 vCPUs (AMD EPYC).", "PBEsol+U relaxation (36 atoms, 24 k-points, spin-polarised, 7 steps): 25 s on 16 vCPUs (AMD EPYC).", "PBEsol+U single point with band energies, 3 runs (36 atoms, 120 k-points, spin-polarised): from 42 s (bands at 53 k-points) to 49 s (bands at 78 k-points) on 16 vCPUs (AMD EPYC), summing to 2.2 min.", "PBEsol+U DFPT permittivity and Born charges with their ground state (36 atoms, 48 k-points, 192-point k-mesh for the field's response in a reduced basis, spin-polarised): 16 min on 16 vCPUs (AMD EPYC).", "phonopy, phonon spectrum and thermal properties from given force constants (36 atoms): 10 s on 4 vCPUs (AMD EPYC).", "phonopy, phonon density of states from given force constants (36 atoms): 4 s on 4 vCPUs (AMD EPYC).", "phonopy, phonon dispersion from given force constants (36 atoms): 3 s on 4 vCPUs (AMD EPYC).", "Together these used 257 vCPU-hours."]}}